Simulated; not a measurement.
{"formula": "AgHgRhF6", "space_group": "P-31c", "property": "orbital make-up of the electronic states", "method": {"name": "r²SCAN, with Löwdin's projections of the states", "program": "our DFT code", "known_error": "In our tests on 61 crystals, our DFT code and VASP agreed within 0.05 eV on a centre and 1 point on a share nine times in ten, but another choice of orbitals often changes a share by 10 to 60% of itself, and typically moves a centre by 0.1 eV, or by 0.3 for an early metal's d and 0.7 for a metal's p."}, "notes": ["Our DFT code projects the states on free atoms' orbitals, made orthogonal by Löwdin's method, and our own script averages over energy, so counts and shares are approximate.", "A shell's centre is the mean energy of the middle 80% of its filled states, over all its element's atoms, and its marks are the means around their 10% and 90% points. Its count includes its share of the bonds, so a formally empty shell has one too.", "What a shell has below the lowest energy that is counted, as in the 2s bands of N, O and F, is left out, so its count can be short.", "Energies are from the valence-band top, and states are counted down to −12 eV, or −17 for Hg 5d. A shell may have gaps between its marks, so its centre is a mean and needn't be a level. Weight in a distant band can pull a mark far out, and the centre too.", "The shares of the highest filled and the lowest empty state are means over any states that are degenerate with them. Those within 0.3 eV can differ, since a flatter band nearby can outweigh that state.", "These states are calculated without spin–orbit coupling, which would split Hg 5d.", "The remaining notes are on the crystal's structure and ground state.", "r²SCAN puts Cu's and Ag's filled d levels too high, so such a compound's gap is typically 1 to 2 eV too narrow, and can close."], "caution": "Some of these results are doubtful; see the notes after them.", "values": {"filled_shells": {"Ag 4d": {"electrons_per_atom": 9.9, "centre_eV": -1.11, "lower_mark_eV": -2.4, "upper_mark_eV": -0.5}, "Hg 5d": {"electrons_per_atom": 9.9, "centre_eV": -5.56, "lower_mark_eV": -6.9, "upper_mark_eV": -3.1}, "Rh 4d": {"electrons_per_atom": 7.0, "centre_eV": -2.04, "lower_mark_eV": -6.5, "upper_mark_eV": -0.2}, "F 2p": {"electrons_per_atom": 5.6, "centre_eV": -4.65, "lower_mark_eV": -6.6, "upper_mark_eV": -2.5}}, "shares_within_0.3_eV_of_the_valence_band_top_percent": {"Rh 4d": 51, "Ag 4d": 24, "F 2p": 23, "the rest": 2}, "shares_within_0.3_eV_of_the_conduction_band_bottom_percent": {"F 2p": 15, "Rh 4d": 4, "the rest": 80}, "shares_of_the_highest_filled_state_percent": {"Rh 4d": 39, "Ag 4d": 34, "F 2p": 25, "Hg 5d": 1, "the rest": 1}, "shares_of_the_lowest_empty_state_percent": {"F 2p": 13, "Rh 4d": 5, "the rest": 81}}, "structure": {"cell": {"a": 5.876, "c": 8.866}, "sites": [["Ag", "2b", 0, 0, 0], ["Hg", "2c", "1/3", "2/3", 0.25], ["Rh", "2d", "2/3", "1/3", 0.25], ["F", "12i", 0.0448, 0.3821, 0.6326]], "relaxed_in": "r²SCAN", "starting_structure": "a calculated one from the Alexandria database"}, "ground_state": {"method": "r²SCAN", "program": "our DFT code", "energy_above_hull_meV_per_atom": 15, "magnetic_order": "none"}, "notes_on_the_results": {"notes": ["The rest of the states lies in shells that aren't named, such as most elements' outer s, or in no orbital, as between the atoms. At the conduction-band bottom it is so large that the named shells are a poor description. Most metals' empty p shells aren't projected on, so their neighbours' counts and shares take in part of that weight."]}, "run_times": {"this_property": ["Our DFT code, r²SCAN single point with density of states (18 atoms, 75 k-points, 847-point k-mesh for the density of states): 20 s on 16 vCPUs (Intel Xeon)."]}}